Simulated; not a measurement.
{"formula": "Sr8InGa2", "space_group": "C2/m", "property": "electric field gradients and quadrupole couplings", "method": {"name": "r²SCAN", "program": "dft", "known_error": "In our tests on 74 crystals, none a known magnet or with a U, 83 quadrupole couplings lay typically 10% from the measured ones, but small ones can be far off, and in four salts with nearly degenerate d orbitals Fe's Mössbauer splittings were mostly 1.6 to 3 times too large."}, "notes": ["The gradients are for atoms at rest. Vzz is the tensor's principal value of largest size. A coupling is the size of eQVzz/h, for the isotope's tabulated quadrupole moment Q (Stone, IAEA, INDC(NDS)-0833, 2021). A site's number counts its element's sites in the structure's order.", "Spin–orbit coupling is left out, which can move the gradients at and beside In. In our tests it moved some heavy elements' by next to nothing, and Bi's in Bi₂Se₃ by over half.", "The gradients are those of the magnetic state, whose order, uneven filling of the orbitals or slight distortion can give a site a gradient or an asymmetry that the structure's symmetry forbids. Where it makes a site's atoms differ, the largest is given. An NQR line leaves out the hyperfine field of that order, which would split it."], "caution": "Some of these results are doubtful; see the notes after them.", "structure": {"cell": {"a": 20.138, "b": 5.698, "c": 8.022, "beta": 109.66}, "sites": [["Sr", "4i", 0.0983, 0, 0.4563], ["Sr", "4i", 0.1727, 0, 0.9649], ["Sr", "4i", 0.2999, 0, 0.6863], ["Sr", "4i", 0.4665, 0, 0.2108], ["In", "2a", 0, 0, 0], ["Ga", "4i", 0.3178, 0, 0.3019]], "relaxed_in": "r²SCAN", "starting_structure": "a calculated one from the Alexandria database"}, "values": {"sites": {"Sr1": {"Vzz_1e21_V_per_m2": 4.62, "asymmetry": 0.26, "isotope": "87Sr", "quadrupole_coupling_size_MHz": 34.1, "highest_NQR_line_MHz": 5.65}, "Sr2": {"Vzz_1e21_V_per_m2": -1.81, "asymmetry": 0.11, "isotope": "87Sr", "quadrupole_coupling_size_MHz": 13.3, "highest_NQR_line_MHz": 2.22}, "Sr3": {"Vzz_1e21_V_per_m2": -1.91, "asymmetry": 0.61, "isotope": "87Sr", "quadrupole_coupling_size_MHz": 14.1, "highest_NQR_line_MHz": 2.28}, "Sr4": {"Vzz_1e21_V_per_m2": 4.48, "asymmetry": 0.49, "isotope": "87Sr", "quadrupole_coupling_size_MHz": 33.0, "highest_NQR_line_MHz": 5.4}, "In": {"Vzz_1e21_V_per_m2": 4.89, "asymmetry": 0.38, "isotope": "115In", "quadrupole_coupling_size_MHz": 91.3, "highest_NQR_line_MHz": 15.0}, "Ga": {"Vzz_1e21_V_per_m2": -3.77, "asymmetry": 0.76, "Vzz_axis": "along b", "isotope": "69Ga", "quadrupole_coupling_size_MHz": 15.6, "highest_NQR_line_MHz": 8.5}}}, "ground_state": {"method": "r²SCAN", "program": "dft", "energy_above_hull_meV_per_atom": 14, "magnetic_order": "ferromagnetic"}, "notes_on_the_results": {"notes": ["At Sr1, Sr2, Sr3, Sr4 and In, a coarser mesh of k-points may change the gradient by up to a quarter, or by 0.04 × 10²¹ V/m² where it is small.", "The remaining notes are on the crystal's structure and ground state.", "DFT often gives a metal weak moments that the real one lacks, so this one's may not be real."]}, "run_times": {"this_property": ["r²SCAN single point with electric field gradients, 2 runs (11 atoms, spin-polarised): 1.8 min (243 k-points) and 2.7 min (450 k-points) on 16 vCPUs (AMD EPYC).", "r²SCAN single point, 2 runs (11 atoms, 240 k-points, spin-polarised): 2.1 to 2.2 min each on 16 vCPUs (AMD EPYC).", "Together these used 2.4 vCPU-hours."]}}